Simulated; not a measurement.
{"formula": "Zr6FeSb2", "space_group": "P-62m", "property": "vacancy", "of": {"defect": "Sb vacancy", "charge": 0}, "method": {"name": "r²SCAN supercell, relaxed in a fixed cell", "program": "dft", "known_error": "In 25 pure metals the vacancy's energy was 0.3 eV from the measured one on average and up to 1.1 eV off; no alloy or metallic compound was checked, and of magnetic compounds only two oxides, whose O vacancies were 0.3 and 0.9 eV too high."}, "notes": ["It is in an antiferromagnetic supercell of 72 atoms that repeats every 10.7 Å.", "In the compound the chemical potential of Sb is at most its element's, and wherever it is lower, the vacancy costs less by as much.", "The values leave out spin–orbit coupling.", "The remaining notes are on the crystal's structure and ground state.", "r²SCAN can give a metal moments that are too large, or that the real one lacks, and can choose the wrong order."], "structure": {"cell": {"a": 7.773, "c": 3.699}, "sites": [["Zr", "3f", 0.4039, 0, 0], ["Zr", "3g", 0.7605, 0, 0.5], ["Fe", "1a", 0, 0, 0], ["Sb", "2d", "1/3", "2/3", 0.5]], "relaxed_in": "r²SCAN", "starting_structure": "a calculated one from the Materials Project"}, "values": {"formation_energy_with_its_atom_put_in_its_element_eV": 4.5, "the_same_with_no_atom_moved_eV": 4.58, "element_as": "rhombohedral Sb (space group R-3m)", "change_of_net_moment_muB": 0.4}, "ground_state": {"method": "r²SCAN", "program": "dft", "energy_above_hull_meV_per_atom": 0, "magnetic_order": "antiferromagnetic"}, "notes_on_the_results": {"notes": ["Relaxing moves the nearest atoms: 9 Zr by between 0.08 Å inwards and 0.04 Å outwards.", "A learned potential (PET-OMat) gave DFT its first guess, and found no other low minimum by pushing the atoms around this vacancy."]}, "run_times": {"this_property": ["The learned potential PET-OMat, relaxations of a supercell with a vacancy (71 atoms, 1 defect position): 36 s on 16 vCPUs (AMD EPYC).", "r²SCAN relaxation in a fixed cell, 2 runs (16 k-points, spin-polarised): 3.7 min (71 atoms, 4 steps) and 4.1 min (72 atoms, 5 steps) on 16 vCPUs (AMD EPYC).", "r²SCAN single point, 4 runs (spin-polarised): from 19 s (18 atoms, 64 k-points) to 12 min (71 atoms, 108 k-points) on 16 vCPUs (AMD EPYC), summing to 16 min.", "Together these used 6.5 vCPU-hours.", "Its runs, timed or not, include those on the perfect crystal, but not any shared ones behind its element's energy."]}}